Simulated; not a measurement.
{"formula": "Zr3TiC2Sb2", "space_group": "P3m1", "property": "Mössbauer parameters", "of": {"nucleus": "121Sb"}, "method": {"name": "r²SCAN", "program": "dft", "known_error": "In our tests its isomer shifts missed 16 measured ones by 0.5 mm/s on average, and its quadrupole couplings missed 83 measured ones of various elements, three of them Sb's, by 10% in the median."}, "notes": ["The parameters are for atoms at rest. Velocities are for the γ ray of 37.13 keV. The coupling is eQVzz, for the ground level's tabulated quadrupole moment Q of −543 mb (Stone, IAEA, INDC(NDS)-0833, 2021). A site's number counts its element's sites in the structure's order.", "The isomer shift is against InSb, from the density at the nucleus by a straight line that is fitted to the measured shifts of 16 sites. In our tests that line put InSb itself at +0.47 mm/s, and not at zero. How well it ranks similar crystals hasn't been tested.", "Spin–orbit coupling is left out, which can move the gradients at and beside Sb. In our tests it moved some heavy elements' by next to nothing, and Bi's in Bi₂Se₃ by over half."], "values": {"sites": {"Sb1": {"isomer_shift_mm_per_s": 0.23, "quadrupole_coupling_mm_per_s": 9.56, "Vzz_1e21_V_per_m2": -21.8, "asymmetry": 0, "Vzz_axis": "along c"}, "Sb2": {"isomer_shift_mm_per_s": 0.14, "quadrupole_coupling_mm_per_s": 9.99, "Vzz_1e21_V_per_m2": -22.8, "asymmetry": 0, "Vzz_axis": "along c"}}, "mean_isomer_shift_mm_per_s": 0.19}, "structure": {"cell": {"a": 3.407, "c": 13.725}, "sites": [["Zr", "1a", 0, 0, 0], ["Zr", "1a", 0, 0, 0.3346], ["Zr", "1b", "1/3", "2/3", 0.5144], ["Ti", "1b", "1/3", "2/3", 0.8335], ["C", "1c", "2/3", "1/3", 0.4245], ["C", "1c", "2/3", "1/3", 0.9095], ["Sb", "1a", 0, 0, 0.6816], ["Sb", "1b", "1/3", "2/3", 0.1673]], "relaxed_in": "r²SCAN", "starting_structure": "a calculated one from the Open Quantum Materials Database"}, "ground_state": {"method": "r²SCAN", "program": "dft", "energy_above_hull_meV_per_atom": 55, "magnetic_order": "none"}, "notes_on_the_results": {"notes": ["By Löwdin's projections, Sb1's valence shell holds 1.62 s and 3.63 p electrons, of which the p orbital along the axis of Vzz holds 1.36 electrons, and the two across it 1.14 each on average; Sb2's valence shell holds 1.60 s and 3.58 p electrons, of which the p orbital along the axis of Vzz holds 1.34 electrons, and the two across it 1.12 each on average. These counts move charge from anions to cations, so they compare only between sites with like neighbours, and to about 0.03 electron. In our tests such counts followed large changes of a gradient, but not always those of about 10%. In a few test crystals an s electron was worth about −19 mm/s of shift, and a p electron +1."]}, "run_times": {"this_property": ["r²SCAN single point with electric field gradients, 2 runs (8 atoms): 13 s (1,805 k-points) and 23 s (3,042 k-points) on 16 vCPUs (AMD EPYC).", "r²SCAN single point (8 atoms, 900 k-points): 36 s on 4 vCPUs (AMD EPYC).", "Together these used 12 vCPU-minutes."]}}